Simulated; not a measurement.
{"formula": "Eu2H3Cl", "space_group": "P-3m1", "property": "magnetic ground state among collinear orders", "method": {"name": "r²SCAN", "program": "dft", "known_error": "On compounds whose moments are Eu's in our tests, it told rightly whether a magnet has a net moment or is an antiferromagnet in 40 of 65, gave a net moment to 25 of the 51 antiferromagnets, and gave moments to all 6 that have no magnetic order. Its competing phases and elements may have used one too. Put on one zero, their energies agreed within 0.13 meV per atom in nine of ten, but about one magnetic run in fifty ended in another state."}, "notes": ["The moments are spins alone, and a site's is that within a sphere whose radius is about 0.4 of its atom's shortest bond.", "r²SCAN can make the volume of a compound of divalent Eu 5% too small.", "r²SCAN puts europium's filled 4f states too high, so the real gap may be much wider than r²SCAN's."], "caution": "Some of these results are doubtful; see the notes after them.", "structure": {"cell": {"a": 4.021, "c": 6.755}, "sites": [["Eu", "2d", "1/3", "2/3", 0.2007], ["H", "1a", 0, 0, 0], ["H", "2d", "1/3", "2/3", 0.8457], ["Cl", "1b", 0, 0, 0.5]], "relaxed_in": "r²SCAN", "starting_structure": "a calculated one from the Materials Project"}, "values": {"magnetic_order": "ferromagnetic", "kind_of_order_is_decided_in_this_method": false, "net_moment_μB_per_formula_unit": 14.0, "magnetisation_T": 1.73, "site_moments_μB": {"Eu": 6.64}, "list_of_orders": [{"order": "spins opposed in none of the Eu–Eu pairs at 3.57 Å, all at 4.66 Å and all at 6.16 Å", "energy_meV_per_magnetic_atom": 0.0}, {"order": "parallel spins", "energy_meV_per_magnetic_atom": 0}, {"order": "spins opposed in 1/6 of the Eu–Eu pairs at 3.57 Å, 1/3 at 4.66 Å and 1/3 at 6.16 Å", "energy_meV_per_magnetic_atom": 7.3}, {"order": "spins opposed in 1/3 of the Eu–Eu pairs at 3.57 Å, 1/3 at 4.66 Å and all at 6.16 Å", "energy_meV_per_magnetic_atom": 13.6}]}, "ground_state": {"method": "r²SCAN", "program": "dft", "energy_above_hull_meV_per_atom": 10}, "notes_on_the_results": {"notes": ["By their coarse meshes of k-points, the list's energies can be several meV off.", "The magnetic order is undecided, since the lowest states are too close to rank with confidence. One of them has opposed spins and no net moment, and the values are for another. The pairs that Cl bridges at over 140° are Eu–Cl–Eu at 6.16 Å (180°).", "This is the lowest state found from nine collinear starts. The list's distances and energies, per Eu, are from rougher runs with fewer k-points, on the structure relaxed from parallel spins. With the full k-points, and relaxed only where that promised a gain, the best other state lies within 0.1 meV per Eu of it. The gap depends on the order: in r²SCAN and on the same k-points, another state, with opposed spins and no net moment, has a gap that is 0.19 eV wider. The list leaves out further states, from +13.7 up."]}}